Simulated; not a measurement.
{"formula": "Ba2Ir2Ga2B", "space_group": "C2/m", "property": "surface energy and work function", "of": {"face": "(1 0 0)", "termination": "Ga, with Ir at 1.00 Å beneath it as cut"}, "method": {"name": "r²SCAN on a slab", "program": "dft", "known_error": "In our r²SCAN tests, work functions were 0.2 eV too low on average and up to 0.7 (37 faces of 16 crystals), and five elements' mean surface energies within 21% of measurement; compounds' are untested."}, "notes": ["The surface stress is rough: in our test on one face of a metal, it went from 0.8 to 1.9 N/m with the mesh and the thickness.", "The cut isn't flat, but goes round some atoms.", "The cut breaks 22.3 Ba–Ga (3.57 to 3.71 Å), 11.2 Ba–Ir (3.61 to 3.77 Å) and 5.6 Ir–Ga (2.51 Å) bonds per nm², for the two new faces together.", "The slab is bare and stoichiometric. A learned potential (PET-OMat) chose its cut and starting positions, from which r²SCAN relaxed it. A reconstruction may have been missed, and no other thickness was tried.", "The values leave out spin–orbit coupling."], "structure": {"cell": {"a": 11.987, "b": 4.466, "c": 8.032, "beta": 128.92}, "sites": [["Ba", "4i", 0.4357, 0, 0.6821], ["Ir", "4i", 0.1894, 0, 0.0793], ["Ga", "4i", 0.2033, 0, 0.7803], ["B", "2a", 0, 0, 0]], "relaxed_in": "r²SCAN", "starting_structure": "a calculated one from the Alexandria database", "slab": {"atoms": 21, "thickness_A": 14.0, "surface_cell": {"a": 4.47, "b": 8.03, "gamma": 90.0}}}, "values": {"surface_energy_J_per_m2": 1.02, "work_function_eV": 3.8, "tensile_surface_stress_averaged_over_directions_N_per_m": 0.3, "outer_atoms_move_out_from_slab_middle_A": {"Ga": -0.32}}, "ground_state": {"method": "r²SCAN", "program": "dft", "energy_above_hull_meV_per_atom": 0, "magnetic_order": "none"}, "run_times": {"this_property": ["The learned potential PET-OMat, first guess at the structure, which DFT may not use (7 atoms): 7 s on 4 vCPUs (AMD EPYC).", "The learned potential PET-OMat, screening and relaxations of candidate slabs, 3 runs (at most 112 atoms): from 38 s (1 face) to 5.3 min (15 faces) on 16 vCPUs (AMD EPYC), summing to 6.6 min.", "r²SCAN relaxation in a fixed cell, 3 runs (21 atoms, cell with vacuum): from 32 s (45 k-points, 7 steps) to 35 s (81 k-points, 5 steps) on 16 vCPUs (AMD EPYC), summing to 1.7 min.", "r²SCAN single point, 6 runs: from 25 s (21 atoms, 91 k-points, cell with vacuum) to 47 s (7 atoms, 1,859 k-points) on 16 vCPUs (AMD EPYC), summing to 3.4 min.", "Together these used 3.1 vCPU-hours.", "These runs were for 3 cuts of its faces together."]}}